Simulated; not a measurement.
{"material": "amorphous SiO₂/largely crystalline HfO₂ with an oxide layer of 75% Mo and 25% In", "family": "dipole layers between amorphous silica and largely crystalline hafnia", "design": {"dopant": "Mo", "codopant": "In", "share": 25}, "added_cations_1e14_per_cm2": {"In": 1.81, "Mo": 5.44}, "method": "Learned potentials made this structure. NEP89 quenched the two films, and PET-MAD relaxed them, and then, with every mass set to 25 u, melted the middle of the stack at 5000 K, held it at 3200 K for 4.5 ps, cooled it to 1400 K in 9 ps and then to 100 K, and relaxed it. r²SCAN at 500 eV (PAW, Γ point, dipole correction) then relaxed it for up to 12 steps, towards 0.12 eV/Å. Atoms tagged 0 stayed where the potentials put them, and those tagged 2 moved as one body. The undoped stacks' and crystalline oxides' values were calculated beforehand in the DFT code, with the same PAW files. A threshold shift is the vacuum step of a blank, which is the same stack with a layer of HfO₂, less this stack's.", "check_against_measurements": "This method missed its check: for six elements, differences between mean shifts were 0.32 V off, where 0.25 was allowed and predicting no change gives 0.44. That supports a large change's direction, and not its size. The other quantities are unchecked. No measured shift was compared for In. No measured shift was compared for Mo.", "limits": "There is no silicon channel, gate metal or fixed charge, and the layer was put at the interface by hand. The potentials have no explicit long-range electrostatics. PET-MAD's energies favour large dipoles more than r²SCAN's do, so it probably exaggerates differences between layers. The slab's free faces can set its gap. The melt's height is fixed by an assumed volume for each oxide, which the added thickness mostly repeats.", "note": "This is one small glass. Its step scatters from glass to glass by 0.6 to 1.2 V, depending on the layer, so only the mean of many is a prediction. A state's shares are as the DFT code divides it among the atoms, and another division would give other shares.", "zero_of_the_shifts": "The blank only adds HfO₂ to HfO₂, which should shift nothing, yet its vacuum step lies 0.26 ± 0.05 V from that of the stack with no layer, for an unknown cause. So the zero of these shifts is unsure by about that much, and those from the blank were mostly more negative than the measured ones.", "threshold_shift_of_all_cells_V": {"mean": -0.289, "standard_error": 0.073, "cells": 125, "mean_from_the_stack_with_no_layer": -0.028}, "left_out_of_the_mean_because": "the gap was under 0.2 eV", "r2SCAN": {"vacuum_step_hafnia_less_silica_eV": 1.243, "slab_gap_eV": 0.021, "highest_filled_state_shares": {"O": 0.94, "Si": 0.0, "Hf": 0.05, "Mo": 0.01, "In": 0.0}, "lowest_empty_state_shares": {"O": 0.38, "Si": 0.02, "Hf": 0.0, "Mo": 0.6, "In": 0.0}, "threshold_shift_V": -2.883, "largest_force_left_eV_per_angstrom": 0.762, "dopants": {"In": {"effective_coordination_number": 4.9, "oxygen_bond_angstrom": 2.193, "share_of_its_oxygens_on_Si": 0.0, "share_of_its_oxygens_on_Hf": 1.0}, "Mo": {"effective_coordination_number": 3.8, "oxygen_bond_angstrom": 1.789, "share_of_its_oxygens_on_Si": 0.36, "share_of_its_oxygens_on_Hf": 0.32}}, "Si_O_Si_bridges": 41, "oxygens_on_one_Si": 13, "O_O_bonds": 0}, "structure_from_the_learned_potentials": {"cell_angstrom": [10.5, 10.5, 30.0], "elements": "O O Si O Si O Si O O O O Si O Si O O Si O O O O O O Si O O O O Si O O O Si Si Si O O Si O O Si O Si O O Si Si O O Si O Si Si O Si Si O O O O O O O O O O O Si O O Si Si O O Hf Hf O O O Hf Hf O O O O Hf Hf O Hf O Hf Hf O O O O O O O Hf Hf O O O O O O O O O Hf Hf O O O Hf Hf O O Hf O Hf O O O O Hf O Hf Hf O Hf Hf O O O O O Hf O Hf O O O O Mo O O O Mo Mo O O O O In O O O In O O O O O O O O O Mo Mo O Mo", "tags": "00001100111011010101000000110000100001011011001110101111010001100100101011122122111212212221211121221111211112211212122221222111222112221212122111111111111111111111111111111", "positions_angstrom": [[2.664, 7.051, 7.272], [5.564, 3.476, 7.744], [6.219, 0.589, 6.774], [2.446, 10.055, 8.684], [2.327, 6.086, 12.409], [5.708, 0.877, 10.01], [6.163, 3.412, 6.243], [1.375, 8.033, 5.239], [8.068, 9.101, 11.377], [7.117, 6.763, 9.9], [3.954, 9.72, 11.043], [8.824, 4.387, 7.061], [3.548, 5.155, 12.933], [5.871, 3.572, 10.965], [7.292, 1.156, 7.886], [2.901, 7.566, 12.237], [5.41, 6.345, 5.75], [4.398, 6.821, 9.713], [6.736, 7.254, 5.44], [10.237, 9.806, 9.791], [0.376, 8.959, 7.491], [8.032, 5.595, 7.741], [9.531, 3.603, 8.301], [0.558, 3.048, 8.323], [3.46, 4.846, 8.322], [6.916, 9.828, 6.039], [9.854, 4.7, 11.778], [7.053, 3.145, 9.902], [0.179, 8.973, 5.892], [4.008, 6.889, 5.056], [3.392, 2.081, 8.344], [5.607, 4.732, 5.426], [10.232, 4.996, 13.483], [7.649, 8.38, 6.231], [3.836, 6.4, 8.199], [9.908, 4.815, 5.921], [5.872, 1.86, 5.777], [9.115, 10.252, 10.882], [5.21, 6.528, 7.348], [1.724, 8.284, 10.077], [0.406, 10.177, 13.154], [7.77, 8.082, 7.841], [5.73, 6.607, 10.688], [0.52, 0.545, 14.519], [9.162, 8.438, 5.594], [3.307, 0.58, 7.721], [8.19, 6.815, 8.756], [9.815, 0.356, 12.196], [10.428, 0.293, 16.915], [0.934, 4.253, 5.815], [1.05, 5.949, 13.356], [4.21, 3.451, 8.607], [7.088, 1.559, 9.462], [7.453, 8.184, 13.902], [1.028, 9.274, 8.964], [6.929, 8.715, 12.522], [0.987, 2.714, 5.193], [4.457, 3.429, 10.187], [1.383, 4.032, 7.344], [1.86, 5.415, 5.182], [4.829, 0.07, 7.47], [0.961, 3.343, 9.847], [8.372, 0.986, 10.209], [2.594, 0.757, 6.266], [7.766, 3.491, 6.262], [10.404, 8.821, 13.912], [0.278, 0.039, 5.386], [2.464, 6.873, 5.652], [5.818, 7.717, 11.847], [0.528, 1.597, 7.575], [2.594, 8.879, 11.353], [1.073, 1.298, 6.045], [2.367, 3.751, 20.924], [3.817, 4.716, 15.889], [3.357, 5.515, 20.856], [2.376, 8.754, 24.524], [0.905, 8.757, 23.13], [5.908, 5.135, 11.37], [8.876, 8.765, 22.923], [2.378, 1.752, 24.523], [3.974, 8.747, 20.694], [4.478, 2.082, 19.043], [5.153, 8.399, 19.195], [1.23, 0.005, 24.944], [4.592, 0.104, 21.299], [2.377, 5.25, 24.521], [10.293, 3.503, 23.408], [6.76, 4.56, 18.033], [7.63, 5.255, 24.508], [3.675, 7.002, 24.894], [5.04, 7.004, 23.418], [5.935, 3.449, 19.485], [3.673, 0.003, 24.899], [4.855, 3.399, 21.318], [2.228, 9.624, 20.011], [10.477, 8.532, 18.9], [8.876, 1.754, 22.926], [8.667, 2.524, 16.018], [0.908, 5.252, 23.125], [5.037, 0.004, 23.42], [0.887, 3.546, 19.465], [4.687, 5.216, 19.365], [9.673, 4.864, 19.113], [10.103, 6.867, 21.32], [3.622, 8.758, 22.938], [6.272, 5.434, 14.504], [2.376, 7.301, 20.975], [10.129, 3.623, 21.253], [7.761, 6.701, 19.547], [6.152, 8.755, 23.124], [5.041, 3.503, 23.418], [8.714, 5.368, 20.823], [9.997, 1.875, 19.137], [6.154, 1.752, 23.131], [9.262, 8.171, 16.254], [10.295, 7.004, 23.406], [0.69, 8.468, 20.778], [8.927, 7.007, 24.876], [6.484, 0.002, 24.942], [7.629, 8.755, 24.509], [8.88, 5.256, 22.923], [8.565, 3.581, 17.64], [1.23, 3.504, 24.944], [8.925, 0.007, 24.886], [3.626, 1.751, 22.937], [7.417, 3.877, 20.915], [7.798, 6.715, 15.296], [1.842, 5.547, 19.172], [7.631, 1.753, 24.514], [10.292, 0.007, 23.411], [3.674, 3.5, 24.893], [0.107, 2.349, 15.657], [3.534, 1.891, 20.819], [6.154, 5.255, 23.124], [6.485, 3.508, 24.939], [1.232, 7.001, 24.939], [4.855, 6.958, 21.386], [8.924, 3.506, 24.879], [5.923, 6.716, 18.527], [3.626, 5.25, 22.937], [0.763, 0.255, 18.94], [0.908, 1.755, 23.129], [6.486, 7.006, 24.937], [10.381, 10.34, 21.086], [3.82, 6.792, 17.514], [4.512, 5.599, 14.525], [1.539, 8.682, 16.195], [6.046, 10.126, 12.799], [5.859, 2.428, 12.113], [2.647, 5.507, 17.492], [4.962, 0.696, 11.808], [4.802, 1.664, 16.345], [3.623, 1.258, 12.636], [0.244, 3.396, 17.343], [2.224, 2.272, 15.77], [9.425, 6.878, 18.115], [0.101, 3.584, 14.086], [1.358, 6.012, 16.507], [6.554, 7.186, 16.755], [8.695, 2.043, 20.75], [1.685, 9.879, 12.236], [8.811, 5.53, 16.667], [2.501, 0.435, 17.697], [9.695, 6.523, 9.443], [1.807, 1.708, 19.824], [8.975, 5.798, 13.921], [4.167, 7.217, 14.753], [1.733, 5.664, 10.901], [2.738, 3.598, 17.951], [3.331, 1.92, 17.13], [0.073, 9.34, 15.767], [7.499, 2.235, 18.978], [0.148, 5.052, 10.235]]}, "structure_after_r2SCAN": {"cell_angstrom": [10.5, 10.5, 30.0], "elements": "O O Si O Si O Si O O O O Si O Si O O Si O O O O O O Si O O O O Si O O O Si Si Si O O Si O O Si O Si O O Si Si O O Si O Si Si O Si Si O O O O O O O O O O O Si O O Si Si O O Hf Hf O O O Hf Hf O O O O Hf Hf O Hf O Hf Hf O O O O O O O Hf Hf O O O O O O O O O Hf Hf O O O Hf Hf O O Hf O Hf O O O O Hf O Hf Hf O Hf Hf O O O O O Hf O Hf O O O O Mo O O O Mo Mo O O O O In O O O In O O O O O O O O O Mo Mo O Mo", "tags": "00001100111011010101000000110000100001011011001110101111010001100100101011122122111212212221211121221111211112211212122221222111222112221212122111111111111111111111111111111", "positions_angstrom": [[2.664, 7.051, 7.272], [5.564, 3.476, 7.744], [6.219, 0.589, 6.774], [2.446, 10.055, 8.684], [2.394, 6.111, 12.414], [5.698, 0.835, 10.042], [6.163, 3.412, 6.243], [1.375, 8.033, 5.239], [8.066, 8.949, 11.3], [7.041, 6.761, 9.852], [3.951, 9.727, 11.065], [8.824, 4.387, 7.061], [3.704, 5.221, 12.618], [5.882, 3.516, 10.961], [7.292, 1.156, 7.886], [2.789, 7.652, 12.311], [5.41, 6.345, 5.75], [4.371, 6.785, 9.731], [6.736, 7.254, 5.44], [10.228, 9.788, 9.793], [0.376, 8.959, 7.491], [8.032, 5.595, 7.741], [9.531, 3.603, 8.301], [0.558, 3.048, 8.323], [3.46, 4.846, 8.322], [6.916, 9.828, 6.039], [9.92, 4.645, 11.948], [7.067, 3.076, 9.911], [0.179, 8.973, 5.892], [4.008, 6.889, 5.056], [3.392, 2.081, 8.344], [5.607, 4.732, 5.426], [10.472, 4.894, 13.893], [7.649, 8.38, 6.231], [3.836, 6.4, 8.199], [9.908, 4.815, 5.921], [5.872, 1.86, 5.777], [9.09, 10.157, 10.901], [5.21, 6.528, 7.348], [1.729, 8.302, 10.086], [0.4, 10.124, 13.198], [7.77, 8.082, 7.841], [5.703, 6.55, 10.705], [0.46, 0.451, 14.579], [9.162, 8.438, 5.594], [3.307, 0.58, 7.721], [8.157, 6.806, 8.766], [9.711, 0.2, 12.276], [10.488, 0.093, 16.98], [0.934, 4.253, 5.815], [1.256, 5.77, 13.471], [4.21, 3.451, 8.607], [7.075, 1.485, 9.489], [7.55, 8.08, 13.87], [1.027, 9.28, 8.972], [6.975, 8.604, 12.512], [0.987, 2.714, 5.193], [4.467, 3.429, 10.18], [1.383, 4.032, 7.344], [1.86, 5.415, 5.182], [4.829, 0.07, 7.47], [0.905, 3.378, 9.864], [8.356, 0.904, 10.235], [2.594, 0.757, 6.266], [7.766, 3.491, 6.262], [10.616, 8.677, 13.887], [0.278, 0.039, 5.386], [2.464, 6.873, 5.652], [5.803, 7.634, 11.885], [0.528, 1.597, 7.575], [2.554, 8.942, 11.382], [1.073, 1.298, 6.045], [1.96, 3.416, 21.147], [3.943, 4.356, 15.365], [3.029, 5.215, 20.983], [1.936, 8.48, 24.704], [0.466, 8.483, 23.31], [6.008, 5.078, 11.348], [8.436, 8.492, 23.103], [1.938, 1.478, 24.703], [3.596, 8.462, 20.879], [4.471, 1.571, 19.266], [4.688, 8.084, 19.303], [0.79, -0.268, 25.124], [4.249, -0.184, 21.473], [1.937, 4.976, 24.701], [9.854, 3.23, 23.588], [6.462, 4.402, 18.044], [7.19, 4.982, 24.688], [3.235, 6.729, 25.074], [4.6, 6.731, 23.598], [5.671, 3.245, 19.551], [3.234, -0.27, 25.079], [4.47, 3.112, 21.408], [1.82, 9.568, 20.443], [10.159, 8.411, 19.092], [8.437, 1.481, 23.106], [8.666, 2.441, 16.121], [0.469, 4.979, 23.305], [4.598, -0.269, 23.6], [0.502, 3.27, 19.735], [4.539, 5.02, 19.636], [9.37, 4.675, 19.293], [9.713, 6.634, 21.478], [3.182, 8.485, 23.118], [6.448, 5.437, 14.496], [1.977, 7.02, 20.927], [9.693, 3.36, 21.427], [7.38, 6.466, 19.781], [5.712, 8.482, 23.304], [4.601, 3.23, 23.598], [8.351, 5.096, 21.006], [9.941, 1.424, 19.574], [5.714, 1.479, 23.311], [9.239, 8.128, 16.242], [9.855, 6.731, 23.586], [0.27, 8.274, 21.024], [8.487, 6.734, 25.056], [6.044, -0.271, 25.122], [7.189, 8.482, 24.69], [8.44, 4.983, 23.103], [8.332, 3.587, 17.674], [0.79, 3.231, 25.124], [8.485, -0.266, 25.066], [3.186, 1.478, 23.117], [7.007, 3.624, 21.046], [7.813, 6.678, 15.394], [1.817, 4.978, 19.11], [7.192, 1.48, 24.694], [9.852, -0.266, 23.591], [3.234, 3.226, 25.074], [0.122, 2.167, 15.936], [3.252, 1.596, 20.961], [5.714, 4.982, 23.304], [6.045, 3.234, 25.119], [0.792, 6.728, 25.119], [4.409, 6.704, 21.579], [8.485, 3.232, 25.059], [5.63, 6.517, 18.586], [3.186, 4.977, 23.117], [0.716, -0.012, 18.985], [0.468, 1.482, 23.309], [6.046, 6.733, 25.117], [9.853, 10.063, 21.455], [3.89, 6.209, 17.34], [4.653, 5.481, 14.304], [1.476, 8.33, 16.301], [6.156, 10.046, 12.786], [5.804, 2.399, 12.126], [2.718, 4.892, 17.477], [4.998, 0.621, 11.899], [4.735, 0.896, 16.547], [3.735, 1.087, 12.884], [0.127, 3.107, 17.682], [2.152, 1.768, 16.312], [8.903, 6.883, 18.345], [0.242, 3.408, 14.297], [1.534, 5.092, 16.266], [6.812, 7.174, 17.067], [8.367, 1.701, 20.91], [1.649, 10.009, 12.179], [8.771, 5.457, 16.808], [2.566, -0.299, 17.953], [9.638, 6.422, 9.502], [1.89, 1.642, 19.367], [9.248, 5.78, 14.223], [4.13, 7.014, 14.758], [1.647, 5.737, 10.931], [3.574, 3.314, 17.732], [3.404, 1.238, 17.505], [0.127, 9.152, 15.774], [7.434, 2.203, 19.026], [0.072, 5.033, 10.422]]}, "run_times": ["melt and quench of 2 cells with the learned potential PET-MAD, 64 runs (173 atoms): 3,303 to 6,552 s each on 4 vCPUs (AMD EPYC).", "r²SCAN relaxation, 128 runs (173 atoms): 122 to 1,024 s each on 16 vCPUs (AMD EPYC, Intel Xeon).", "HSE06 single point, 3 runs (173 atoms): 577 to 1,211 s each on 16 vCPUs (AMD EPYC, Intel Xeon)."]}